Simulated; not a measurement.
{"formula": "Rh5Pt3", "space_group": "Cmmm", "property": "electric field gradients and quadrupole couplings", "method": {"name": "r²SCAN", "program": "dft", "known_error": "In our tests on 74 crystals, 83 quadrupole couplings of various elements lay typically 10% from the measured ones, and within 25% four times in five, though small ones can be far off."}, "notes": ["Spin–orbit coupling is left out, which can move the gradients at and beside Pt. In our tests it moved some heavy elements' by next to nothing, and Bi's in Bi₂Se₃ by over half."], "caution": "Some of these results are doubtful; see the notes after them.", "structure": {"cell": {"a": 7.709, "b": 7.705, "c": 3.852}, "sites": [["Rh", "2a", 0, 0, 0], ["Rh", "4e", 0.25, 0.25, 0], ["Rh", "4j", 0, 0.248, 0.5], ["Pt", "2b", 0.5, 0, 0], ["Pt", "4h", 0.2468, 0, 0.5]], "relaxed_in": "r²SCAN", "starting_structure": "a calculated one from the Alexandria database"}, "values": {"sites": null}, "ground_state": {"method": "r²SCAN", "program": "dft", "energy_above_hull_meV_per_atom": 7, "magnetic_order": "none"}, "notes_on_the_results": {"notes": ["The gradients are for atoms at rest. Vzz is the tensor's principal value of largest size, in 10²¹ V/m², and η its asymmetry. A site's number counts its element's sites in the structure's order. None is given as a value, since a gradient at Pt didn't settle.", "At Pt1, Vzz = +1.02 along b and η = 0.95. A coarser mesh of k-points changes it by 25%.", "The gradient at Pt2 didn't settle, since its Vzz of about +0.42 changes by 0.21 on a coarser mesh of k-points.", "By Löwdin's projections, Pt1's d orbitals hold 8.87 electrons, and dxy + dx²−y² − (dxz + dyz)/2 − dz² is +0.01, with z along the axis of Vzz. These counts move charge from anions to cations, so they compare only between sites with like neighbours, and to about 0.03 electron. A positive imbalance makes Vzz more positive, but uneven p orbitals, which aren't counted, often outweigh it.", "Vzz at other sites: Rh1 +0.22 (with η = 0.87, so of unsure sign), Rh2 +0.61, Rh3 +0.28. Vzz at Rh1 and Rh3 is unsure, since it changes much with the k-points.", "At another element's site that isn't called unsure, a coarser mesh of k-points may change the gradient by up to a quarter, or by 0.04 × 10²¹ V/m² where it is small."]}, "run_times": {"this_property": ["r²SCAN single point with electric field gradients, 2 runs (8 atoms, 800 eV cutoff): 37 s (1,584 k-points) and 64 s (3,388 k-points) on 16 vCPUs (Intel Xeon).", "r²SCAN single point (8 atoms, 800 k-points): 50 s on 4 vCPUs (Intel Xeon).", "Together these used 30 vCPU-minutes."]}}